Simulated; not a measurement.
{"material": "amorphous SiO₂/largely crystalline HfO₂ with an oxide layer of 50% Al and 50% Dy, at 3.6×10¹⁴ cations/cm²", "family": "thinner and thicker dipole layers between amorphous silica and largely crystalline hafnia", "design": {"dopant": "Al", "codopant": "Dy", "share": 50, "cations": 4}, "added_cations_1e14_per_cm2": {"Al": 1.81, "Dy": 1.81}, "method": "Learned potentials made this structure. NEP89 quenched the two films, and PET-MAD relaxed them, and then, with every mass set to 25 u, melted the middle of the stack at 5000 K, held it at 3200 K for 4.5 ps, cooled it to 1400 K in 9 ps and then to 100 K, and relaxed it. r²SCAN in our DFT code at 500 eV (PAW, Γ point, dipole correction) then relaxed it for up to 12 steps, towards 0.12 eV/Å. Atoms tagged 0 stayed where the potentials put them, and those tagged 2 moved as one body. The undoped stacks' and crystalline oxides' values were calculated beforehand in our DFT code, with the same PAW files. A threshold shift is the vacuum step of a blank, which is the same stack with a layer of HfO₂, less this stack's. The learned potential is poor for open 4f shells, so it melted Y in place of Dy, and only the DFT relaxation tells the two apart. There Dy is trivalent, with its 4f electrons held in the core, so their levels are left out of the gap. The blank's layer has as many cations as this one. What HSE06 adds to the blank is taken from a blank with eight. No cell was tested for whether bonds still join the silica to the hafnia.", "check_against_measurements": "At this dose the method failed its check. With La, Al and Y, mean shifts from the blank were 0.165 V off, where predicting no shift gives 0.166, though the three came out in the measured order. From the stack with no layer, which wasn't the check's zero, they were 0.05 V off. The measured values were interpolated or scaled from other doses, and the other elements and quantities are unchecked at this one. Measured with Al alone, in other stacks: +40 mV for each 10¹⁴/cm² (Suarez-Segovia et al., IEEE Electron Device Letters), and +0.12 V for 0.56 nm of its oxide (Zheng et al., IEEE Transactions on Electron Devices, 2022). Measured with Dy alone, in other stacks: about −0.25 V from a 1 nm cap, of which an unknown share reached the interface (Van Elshocht et al., Journal of Vacuum Science and Technology B 27, 209, 2009).", "limits": "There is no silicon channel, gate metal or fixed charge, and the layer was put at the interface by hand. The potentials have no explicit long-range electrostatics. PET-MAD's energies favour large dipoles more than r²SCAN's do, so it probably exaggerates differences between layers. The slab's free faces can set its gap. The melt's height is fixed by an assumed volume for each oxide, which the added thickness mostly repeats.", "note": "This is one small glass. Its step scatters from glass to glass by 0.6 to 1.2 V, depending on the layer, so only the mean of many is a prediction. A state's shares are as our DFT code divides it among the atoms, and another division would give other shares.", "caution": "Some of these results are doubtful; see the notes after them.", "zero_of_the_shifts": "The blank only adds HfO₂ to HfO₂, which should shift nothing, yet its vacuum step lies 0.21 ± 0.05 V from that of the stack with no layer, for an unknown cause. So the zero of these shifts is unsure by about that much, and those from the blank were mostly more negative than the measured ones. This layer's mean shift is negative from the blank and positive from the stack with no layer, so the calculation doesn't show which way it moves a threshold.", "threshold_shift_of_all_cells_V": {"mean": -0.112, "standard_error": 0.088, "cells": 124, "mean_from_the_stack_with_no_layer": 0.103}, "r2SCAN": {"vacuum_step_hafnia_less_silica_eV": -2.033, "slab_gap_eV": 4.012, "highest_filled_state_shares": {"O": 0.93, "Si": 0.02, "Hf": 0.01, "Dy": 0.03, "Al": 0.0}, "lowest_empty_state_shares": {"O": 0.38, "Si": 0.0, "Hf": 0.62, "Dy": 0.0, "Al": 0.0}, "threshold_shift_V": 0.154, "largest_force_left_eV_per_angstrom": 0.067, "dopants": {"Al": {"effective_coordination_number": 4.98, "oxygen_bond_angstrom": 1.883, "share_of_its_oxygens_on_Si": 0.09, "share_of_its_oxygens_on_Hf": 1.0}, "Dy": {"effective_coordination_number": 5.09, "oxygen_bond_angstrom": 2.261, "share_of_its_oxygens_on_Si": 0.4, "share_of_its_oxygens_on_Hf": 0.8}}, "Si_O_Si_bridges": 42, "oxygens_on_one_Si": 12, "O_O_bonds": 0}, "structure_from_the_learned_potentials": {"cell_angstrom": [10.5, 10.5, 28.0], "elements": "O Si Si O O Si Si O O Si O O O O O O Si Si O O O O O Si O O O O O Si O O Si Si Si O O O O O Si O Si O O Si O Si O O O O O O Si Si Si O Si O Si O O O O O Si Si Si O O O O O Hf O O O O O Hf O Hf O Hf O O O O Hf O O O O O Hf O Hf Hf O Hf O O Hf Hf O O O O Hf O O Hf O O Hf Hf O Hf Hf O Hf Hf O O O Hf O O O O Hf O Hf O O Hf Hf O O O O O O Dy O O Al Al Dy O O O O", "tags": "1000100101101101111100110000111110100111001011001001100111001011001001112222122121212212112222211222212112121122122112121111112121122112221111111111111111", "positions_angstrom": [[0.907, 2.805, 10.919], [0.858, 0.258, 6.679], [0.683, 7.931, 6.331], [0.767, 7.976, 7.961], [7.424, 4.119, 13.298], [5.648, 7.048, 6.585], [1.409, 3.101, 6.744], [2.45, 6.481, 14.556], [6.904, 7.275, 5.533], [1.044, 9.734, 15.522], [9.904, 9.579, 12.466], [8.52, 2.298, 8.206], [5.44, 2.975, 11.701], [5.136, 0.333, 11.528], [2.857, 6.079, 8.05], [10.239, 8.783, 15.235], [1.675, 5.018, 14.51], [4.364, 1.808, 11.54], [9.201, 7.637, 11.031], [1.811, 8.947, 10.385], [10.346, 3.455, 6.486], [1.143, 9.414, 5.797], [0.732, 8.343, 19.161], [9.2, 9.304, 11.048], [4.306, 6.373, 5.929], [8.108, 4.556, 6.985], [7.948, 8.412, 7.618], [8.141, 2.042, 5.733], [7.789, 10.066, 11.268], [7.596, 2.581, 9.536], [9.18, 5.168, 11.489], [0.604, 5.97, 9.77], [3.143, 7.96, 14.28], [8.178, 8.204, 5.997], [6.405, 0.032, 10.586], [1.36, 10.481, 8.202], [1.685, 6.778, 5.803], [3.29, 1.852, 10.309], [6.141, 9.317, 9.558], [1.061, 7.268, 12.354], [8.206, 0.493, 6.287], [6.148, 6.028, 7.734], [8.552, 3.833, 12.17], [6.993, 0.261, 7.382], [1.528, 4.395, 12.995], [2.323, 7.845, 11.522], [1.627, 2.932, 8.331], [8.802, 3.104, 6.81], [9.937, 9.658, 9.659], [5.395, 8.51, 7.315], [6.852, 3.969, 9.236], [8.306, 2.767, 10.967], [3.035, 6.791, 10.546], [9.749, 0.4, 6.801], [2.838, 5.842, 6.456], [2.143, 2.921, 9.872], [9.561, 6.188, 10.311], [4.283, 8.15, 15.401], [6.639, 9.308, 8.05], [1.596, 1.596, 6.111], [0.752, 3.013, 12.528], [2.412, 4.269, 6.171], [2.158, 9.326, 14.444], [6.592, 1.352, 9.69], [9.667, 7.594, 5.807], [8.064, 9.692, 5.292], [2.256, 5.811, 9.55], [0.899, 9.18, 9.052], [7.376, 5.182, 8.302], [8.519, 6.019, 9.091], [9.729, 3.148, 13.011], [2.784, 4.378, 10.03], [4.713, 6.537, 20.897], [4.383, 8.286, 22.708], [3.234, 10.037, 22.282], [7.192, 4.787, 22.661], [8.386, 4.012, 16.587], [9.636, 8.29, 22.705], [7.234, 10.04, 20.702], [0.485, 3.01, 17.309], [0.571, 1.287, 21.175], [6.035, 4.754, 18.954], [5.827, 4.786, 21.183], [6.417, 9.973, 17.079], [3.237, 3.036, 22.279], [1.94, 4.792, 22.658], [3.448, 8.161, 12.682], [7.24, 6.531, 20.7], [6.177, 2.948, 17.039], [7.759, 10.248, 18.592], [4.71, 3.037, 20.889], [4.709, 10.04, 20.897], [9.962, 6.54, 20.892], [1.938, 1.287, 22.648], [9.635, 4.792, 22.708], [5.154, 1.197, 17.22], [1.233, 1.728, 13.345], [8.49, 6.537, 22.285], [5.825, 1.289, 21.186], [9.633, 1.283, 22.703], [8.489, 3.038, 22.29], [1.436, 9.14, 16.957], [1.985, 3.041, 20.695], [2.045, 3.218, 18.593], [4.873, 4.552, 17.183], [7.241, 3.038, 20.704], [6.249, 1.268, 19.047], [9.961, 3.041, 20.9], [1.191, 1.109, 18.84], [2.248, 9.658, 18.696], [9.955, 10.037, 20.887], [7.194, 8.287, 22.654], [10.095, 4.914, 17.222], [1.985, 10.034, 20.695], [1.989, 6.537, 20.695], [7.591, 3.267, 18.475], [7.393, 6.583, 18.591], [4.38, 1.292, 22.708], [9.978, 7.862, 13.405], [3.237, 6.536, 22.283], [3.134, 5.056, 18.143], [2.584, 1.88, 14.732], [4.914, 8.356, 17.329], [3.725, 2.618, 17.734], [0.87, 4.836, 19.11], [8.522, 8.312, 18.788], [0.576, 4.791, 21.181], [0.24, 5.152, 15.239], [1.942, 8.289, 22.652], [8.674, 4.947, 18.901], [6.005, 8.205, 19.074], [8.488, 10.036, 22.284], [7.191, 1.291, 22.663], [10.044, 8.16, 17.414], [5.941, 6.503, 17.071], [4.382, 4.783, 22.702], [0.575, 8.291, 21.177], [5.823, 8.288, 21.183], [0.828, 6.58, 17.405], [8.813, 1.655, 18.472], [5.374, 4.706, 15.233], [8.724, 6.646, 16.873], [3.702, 1.926, 13.038], [3.258, 7.816, 18.464], [7.511, 5.55, 15.135], [1.013, 0.834, 15.854], [4.534, 1.471, 15.339], [10.381, 1.286, 17.531], [2.056, 6.414, 18.733], [5.572, 3.03, 13.852], [9.528, 10.184, 17.399], [2.57, 3.804, 15.237], [3.894, 10.201, 17.742], [8.36, 6.964, 13.827]]}, "structure_after_r2SCAN": {"cell_angstrom": [10.5, 10.5, 28.0], "elements": "O Si Si O O Si Si O O Si O O O O O O Si Si O O O O O Si O O O O O Si O O Si Si Si O O O O O Si O Si O O Si O Si O O O O O O Si Si Si O Si O Si O O O O O Si Si Si O O O O O Hf O O O O O Hf O Hf O Hf O O O O Hf O O O O O Hf O Hf Hf O Hf O O Hf Hf O O O O Hf O O Hf O O Hf Hf O Hf Hf O Hf Hf O O O Hf O O O O Hf O Hf O O Hf Hf O O O O O O Dy O O Al Al Dy O O O O", "tags": "1000100101101101111100110000111110100111001011001001100111001011001001112222122121212212112222211222212112121122122112121111112121122112221111111111111111", "positions_angstrom": [[1.005, 2.743, 10.963], [0.858, 0.258, 6.679], [0.683, 7.931, 6.331], [0.767, 7.976, 7.961], [7.503, 4.013, 13.235], [5.648, 7.048, 6.585], [1.409, 3.101, 6.744], [2.983, 6.446, 14.381], [6.904, 7.275, 5.533], [1.578, 9.561, 15.489], [9.975, 9.562, 12.523], [8.52, 2.298, 8.206], [5.387, 2.973, 11.588], [5.186, 0.264, 11.472], [2.857, 6.079, 8.05], [10.804, 8.585, 15.205], [2.194, 5.003, 14.339], [4.412, 1.72, 11.458], [9.326, 7.62, 11.062], [1.896, 8.918, 10.335], [10.346, 3.455, 6.486], [1.143, 9.414, 5.797], [1.517, 8.094, 19.094], [9.263, 9.289, 11.106], [4.306, 6.373, 5.929], [8.108, 4.556, 6.985], [7.948, 8.412, 7.618], [8.141, 2.042, 5.733], [7.836, 10.012, 11.324], [7.622, 2.584, 9.54], [9.164, 5.161, 11.399], [0.65, 5.96, 9.78], [3.662, 7.935, 14.136], [8.178, 8.204, 5.997], [6.487, -0.012, 10.588], [1.36, 10.481, 8.202], [1.685, 6.778, 5.803], [3.325, 1.78, 10.237], [6.215, 9.273, 9.572], [1.333, 7.327, 12.389], [8.206, 0.493, 6.287], [6.148, 6.028, 7.734], [8.649, 3.812, 12.113], [6.993, 0.261, 7.382], [1.809, 4.483, 12.829], [2.538, 7.868, 11.456], [1.627, 2.932, 8.331], [8.802, 3.104, 6.81], [9.976, 9.666, 9.714], [5.395, 8.51, 7.315], [6.852, 3.969, 9.236], [8.41, 2.721, 10.942], [3.144, 6.743, 10.501], [9.749, 0.4, 6.801], [2.838, 5.842, 6.456], [2.188, 2.878, 9.852], [9.593, 6.192, 10.261], [4.846, 8.074, 15.238], [6.639, 9.308, 8.05], [1.596, 1.596, 6.111], [0.922, 3.124, 12.544], [2.412, 4.269, 6.171], [2.71, 9.314, 14.395], [6.668, 1.32, 9.715], [9.667, 7.594, 5.807], [8.064, 9.692, 5.292], [2.298, 5.778, 9.547], [0.899, 9.18, 9.052], [7.376, 5.182, 8.302], [8.53, 6.052, 9.056], [9.896, 3.34, 13.0], [2.822, 4.339, 10.017], [5.459, 6.357, 20.828], [5.129, 8.106, 22.638], [3.981, 9.857, 22.212], [7.938, 4.607, 22.592], [9.089, 3.767, 16.555], [10.382, 8.11, 22.636], [7.981, 9.86, 20.633], [1.23, 2.816, 17.19], [1.317, 1.107, 21.106], [6.742, 4.606, 18.925], [6.574, 4.606, 21.114], [7.062, 9.837, 16.906], [3.984, 2.856, 22.21], [2.686, 4.612, 22.588], [3.78, 8.167, 12.511], [7.987, 6.351, 20.631], [6.833, 2.821, 16.965], [8.358, 10.014, 18.503], [5.457, 2.857, 20.819], [5.455, 9.86, 20.828], [10.708, 6.36, 20.823], [2.684, 1.107, 22.578], [10.382, 4.612, 22.639], [5.802, 1.083, 17.018], [1.351, 1.949, 13.541], [9.237, 6.357, 22.216], [6.572, 1.109, 21.117], [10.38, 1.103, 22.634], [9.235, 2.858, 22.221], [2.07, 8.981, 16.894], [2.731, 2.861, 20.626], [2.719, 3.05, 18.547], [5.515, 4.41, 17.241], [7.987, 2.858, 20.634], [6.913, 1.079, 18.936], [10.707, 2.861, 20.83], [1.855, 0.931, 18.785], [2.963, 9.496, 18.603], [10.701, 9.857, 20.818], [7.94, 8.107, 22.584], [10.78, 4.722, 17.174], [2.731, 9.854, 20.625], [2.736, 6.356, 20.626], [8.27, 3.063, 18.4], [8.098, 6.41, 18.527], [5.126, 1.112, 22.638], [10.219, 7.82, 13.388], [3.984, 6.356, 22.214], [3.775, 4.905, 18.136], [2.88, 1.793, 14.706], [5.609, 8.223, 17.165], [4.425, 2.493, 17.733], [1.529, 4.643, 19.046], [9.246, 8.101, 18.792], [1.322, 4.611, 21.111], [0.847, 5.007, 15.209], [2.688, 8.109, 22.583], [9.356, 4.748, 18.84], [6.748, 8.16, 18.956], [9.235, 9.856, 22.214], [7.938, 1.111, 22.593], [10.71, 7.949, 17.39], [6.624, 6.38, 17.041], [5.128, 4.603, 22.633], [1.321, 8.111, 21.108], [6.57, 8.108, 21.114], [1.518, 6.394, 17.332], [9.49, 1.474, 18.424], [5.85, 4.684, 15.32], [9.396, 6.44, 16.841], [3.788, 1.707, 12.968], [3.985, 7.668, 18.336], [8.047, 5.214, 15.142], [1.46, 0.646, 15.834], [4.949, 1.526, 15.254], [11.016, 1.095, 17.493], [2.729, 6.313, 18.67], [5.488, 3.226, 13.728], [10.158, 9.971, 17.398], [3.216, 3.778, 14.863], [4.56, 10.078, 17.605], [8.746, 6.756, 13.906]]}, "notes_on_the_results": {"known_limit": "Where our DFT code holds a lanthanide's 4f shell in the core, it uses pslibrary's PAW files with an added f projector. That projector was set by agreement with VASP, so a repeat in VASP isn't wholly independent. "}, "run_times": ["melt and quench of 2 cells with the learned potential PET-MAD, 64 runs (154 atoms): 1,965 to 4,939 s each on 4 vCPUs (AMD EPYC, Intel Xeon).", "r²SCAN relaxation in our DFT code, 126 runs (154 atoms): 100 to 594 s each on 16 vCPUs (AMD EPYC, Intel Xeon).", "HSE06 single point in our DFT code, 4 runs (154 atoms): 413 to 609 s each on 16 vCPUs (AMD EPYC)."]}